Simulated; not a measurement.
{"formula": "Sr3IrO6", "space_group": "R-3", "property": "a calculation that gave no result", "of": {"calculation": "a search for hops corrected in HSE06", "settings": {"ion": "O", "by": "vacancy", "directions": 1}}, "method": {"name": "a search for hops corrected in HSE06, for the crystal as relaxed in r²SCAN", "program": "dft"}, "notes": ["The remaining notes are on the crystal's structure and ground state.", "With spin–orbit coupling a gap in r²SCAN is usually too narrow, so it needn't be nearer the real one than the gap without.", "The magnetic orders were compared without spin–orbit coupling, which is strong on Ir, and can change which is lowest.", "r²SCAN can choose the wrong magnetic order, or give one to a crystal that really has none."], "caution": "The crystal's structure or ground state is in some doubt; see the notes after the results.", "structure": {"cell": {"a": 9.841, "c": 11.389}, "sites": [["Sr", "18f", 0.0409, 0.27, 0.2039], ["Ir", "3a", 0, 0, 0], ["Ir", "3b", 0, 0, 0.5], ["O", "18f", 0.0261, 0.1724, 0.9014], ["O", "18f", 0.0255, 0.1768, 0.4059]], "relaxed_in": "r²SCAN", "starting_structure": "a calculated one from the Alexandria database"}, "ground_state": {"method": "r²SCAN", "program": "dft", "energy_above_hull_meV_per_atom": 38, "magnetic_order": "ferrimagnetic"}, "notes_on_the_results": {"notes": ["No barrier is given for O by vacancies, since two of the vacancy's supercells ended in different magnetic states, with net moments of 0.0 and 2.0 μB. The search ran in the learned potential PET-OMat, in a supercell of 60 atoms that repeats every 9.8 Å, with the crystal's lattice held. The vacancy is made by removing O²⁻, against a uniform background charge. The lattice is r²SCAN's, and HSE06's own could give another barrier. r²SCAN by the DFT code ran first, and put the saddle that seems to limit the path at 1.97 eV above one form of the vacancy, which needn't be the lowest in r²SCAN, with no correction for the cell's size. That isn't HSE06's value. As the potential relaxes it in this supercell, without DFT, the vacancy is lowest at O2. It is 0.31 eV higher when split, with one O between two empty sites, O1 and O1, that lie 2.75 Å apart (that O has 1 Ir at 1.89 Å and 4 Sr at 2.72 to 2.96 Å); and 0.41 eV higher at O1. In HSE06, O2 is the lowest, and O1 is 0.62 eV higher and the split form on O1/O1 is 0.71 eV higher. Energies are counted from the vacancy's lowest form, and the potential's values, in the same supercell, are in brackets. Those values, all of the potential's other figures below and the lengths of the hops come from structures that the potential relaxed and DFT didn't. The vacancy's hops calculated in HSE06 are one from O2 to O2, of 3.37 Å, with its saddle at 1.99 eV (1.92); one from O2 to the split form on O1/O1, in which 2 atoms move together, by 3.48 and 1.40 Å, at 2.34 eV (2.13); one from O2 to the split form on O1/O1, in which 2 atoms move, but not in step, by 3.48 and 1.61 Å, at 2.34 eV (2.09); one from O2 to O1, of 3.48 Å, at 2.34 eV (2.09); one from O2 to O1, of 3.54 Å, at 2.66 eV (2.30). The potential's own energies, on structures that it relaxed and DFT didn't, give 1.92 eV in this supercell. Taken as they stand, DFT's give a path in the ab plane at 1.99 eV. That figure fails a check, so it may be far off, and doesn't count as a value. The path also needs 1 other kind of hop, with a lower saddle, which only the potential calculated. In the supercell the potential has 1.92 eV for the saddle that limits its own easiest path, and on the same structures, with no atom moved, a second potential, MACE-MPA-0, has 1.75 eV.", "The remaining notes are on the crystal's structure and ground state.", "The crystal lies 38 meV per atom above another structure of this formula, one built by analogy with a form of Sr₃WO₆, in space group P1.", "Its opposed Ir moments are equal, as in an antiferromagnet, and it counts as ferrimagnetic only because no symmetry relates their sites.", "Without a U, the gap in r²SCAN of a compound with moments on an open d shell can be several times too narrow."]}, "run_times": {"this_calculation": ["PBEsol+U single point (20 atoms, 3×3×3 k-mesh, spin-polarised): 10 s on 4 vCPUs (AMD EPYC).", "HSE06 single point, 2 runs (20 atoms, 2×2×2 k-mesh, spin-polarised): 16 to 17 s each on 16 vCPUs (AMD EPYC).", "HSE06 single point, 25 runs (59 atoms, 9 k-points, spin-polarised, charged cell): 1.8 to 3.1 min each on 32 vCPUs (AMD EPYC), summing to 53 min.", "r²SCAN single point (20 atoms, 2×2×2 k-mesh, spin-polarised): 10 s on 4 vCPUs (AMD EPYC).", "r²SCAN single point, 46 runs (59 atoms, 9 k-points, spin-polarised, charged cell): 27 to 47 s each on 16 vCPUs, summing to 27 min.", "The learned potential PET-OMat, relaxations and nudged elastic bands for a vacancy's hops, then single points of the smaller cell in MACE-MPA-0 (59 atoms, at least 28 paths, minima and saddles relaxed again with 179 atoms): 43 min on 16 vCPUs (Intel Xeon).", "The learned potential PET-OMat, finite-difference Hessian to precondition DFT's steps, 8 runs (59 atoms): 22 to 47 s each on 4 vCPUs, summing to 4.6 min.", "Together these used 47 vCPU-hours."]}}